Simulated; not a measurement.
{"formula": "CuHfSn2S5", "space_group": "Cmc2_1", "property": "relaxed structure and formation energy", "method": {"name": "r²SCAN", "program": "dft", "known_error": "On compounds other than oxides and halides in our tests, it missed measured formation enthalpies by 0.06 eV per atom and volumes by 1.6% on average. Its competing phases and elements may have used any of our builds. Put on one zero, their energies agreed within 0.13 meV per atom in nine of ten, but about one magnetic run in fifty ended in another state."}, "notes": ["DFT took every step of the relaxation. No distortion of lower symmetry was looked for, except any that an order of spins or orbitals brings, so the crystal may be unstable against one.", "The values with spin–orbit coupling rest on a further run, with no atom moved. All the others leave it out.", "The hull is built from a list of measured and predicted phases of these elements, in the same method. Most of those were relaxed by a learned potential and then loosely by DFT, which in a few left the potential's cell as it was.", "In our tests the cohesive energies of 22 transition metals missed by 0.4 eV per atom on average, and a compound carries its elements' errors in proportion.", "The states at the Fermi level are averaged over about 0.1 eV.", "A label such as Sn1 counts that element's sites, in the structure's order.", "The formation energy is relative to fcc Cu, hcp Hf, grey Sn and orthorhombic S₈.", "Our list of phases has no other structure of this formula, so none was compared."], "caution": "Some of these results are doubtful; see the notes after them.", "values": {"formation_energy_eV_per_atom": -0.821, "energy_above_hull_meV_per_atom": 98, "cohesive_energy_eV_per_atom": 4.33, "band_gap_eV": 0.0, "states_at_fermi_level_per_eV_per_atom": 0.42, "unenhanced_sommerfeld_coefficient_mJ_per_K2_per_mol_of_atoms": 0.98, "density_g_per_cm3": 5.51, "volume_Å3_per_atom": 21.42, "magnetic_order": "none", "formation_energy_with_spin_orbit_eV_per_atom": -0.815, "band_gap_with_spin_orbit_eV": 0.0, "states_at_fermi_level_with_spin_orbit_per_eV_per_atom": 0.41, "dimensions_of_bonding": 3, "is_polar": true, "nearest_neighbours_Å": {"Cu–S": 2.27, "Hf–S": 2.49, "Sn–S": 2.6}, "neighbours": {"Cu": "4 S (1 at 2.27, 2 at 2.28 and 1 at 2.30 Å) and 2 Hf at 3.03 Å [CuS₄ tetrahedron, angles 103 to 115°]", "Hf": "6 S at 2.49 to 2.62 Å and 2 Cu at 3.03 Å [HfS₆ octahedron, angles 85 to 95°]", "Sn1": "7 S (2 at 2.64 and 5 at 3.02 to 3.27 Å, the nearest two 89° apart) [1 more S at 3.66 Å]", "Sn2": "6 S at 2.60 to 3.03 Å", "S1": "1 Cu at 2.27 Å and 4 Sn (2 at 2.64 and 2 at 3.03 Å)", "S2": "4 Sn (2 at 2.60 and 2 at 3.26 Å) and 1 Hf at 2.62 Å", "S3": "1 Cu at 2.30 Å, 2 Hf at 2.51 Å and 1 Sn at 3.27 Å", "S4": "2 Hf at 2.61 Å (90° apart) and 3 Sn at 3.02 Å", "S5": "2 Cu at 2.28 Å, 1 Hf at 2.49 Å and 1 Sn at 2.78 Å"}, "shortest_distances_of_other_pairs_Å": {"Cu–Cu": 3.69, "Hf–Hf": 3.69, "Sn–Sn": 3.69, "Cu–Sn": 3.79, "Hf–Sn": 3.82}, "lowest_mixture_of_other_formulas": [{"formula": "HfSnS3", "space_group": "Pnma", "share_of_atoms": 0.556, "formation_energy_eV_per_atom": -1.292, "structure_is_from": "the Materials Project"}, {"formula": "Cu3SnS4", "space_group": "I-42m", "share_of_atoms": 0.296, "formation_energy_eV_per_atom": -0.435, "structure_is_from": "Alexandria"}, {"formula": "SnS", "space_group": "Pnma", "share_of_atoms": 0.148, "formation_energy_eV_per_atom": -0.488, "structure_is_from": "the Materials Project"}], "energy_above_that_mixture_meV_per_atom": 98, "lower_form_from_a_second_start": {"space_group": "Cmc2_1", "cell": {"a": 3.722, "b": 18.208, "c": 12.202}, "sites": [["Cu", "4a", 0, 0.0763, 0], ["Hf", "4a", 0, 0.2956, 0.4325], ["Sn", "4a", 0, 0.4201, 0.1745], ["Sn", "4a", 0, 0.3574, 0.7873], ["S", "4a", 0, 0.0175, 0.1642], ["S", "4a", 0, 0.1535, 0.4346], ["S", "4a", 0, 0.1969, 0.0701], ["S", "4a", 0, 0.2144, 0.7851], ["S", "4a", 0, 0.4342, 0.3931]]}}, "structure": {"cell": {"a": 3.692, "b": 16.413, "c": 12.725}, "sites": [["Cu", "4a", 0, 0.0624, 0], ["Hf", "4a", 0, 0.3089, 0.4101], ["Sn", "4a", 0, 0.3868, 0.1274], ["Sn", "4a", 0, 0.3935, 0.7876], ["S", "4a", 0, -0.0005, 0.1589], ["S", "4a", 0, 0.1492, 0.421], ["S", "4a", 0, 0.1986, 0.0435], ["S", "4a", 0, 0.2102, 0.7676], ["S", "4a", 0, 0.4606, 0.3987]], "relaxed_in": "r²SCAN", "before_relaxation": {"source": "a calculated one from the Alexandria database", "space_group": "Cmc2_1", "cell": {"a": 3.711, "b": 16.544, "c": 12.712}, "sites": [["Cu", "4a", 0, 0.0662, 0], ["Hf", "4a", 0, 0.3057, 0.4135], ["Sn", "4a", 0, 0.3874, 0.1317], ["Sn", "4a", 0, 0.3922, 0.7889], ["S", "4a", 0, 0.002, 0.1593], ["S", "4a", 0, 0.147, 0.4276], ["S", "4a", 0, 0.2015, 0.0477], ["S", "4a", 0, 0.2146, 0.771], ["S", "4a", 0, 0.4559, 0.3967]]}}, "notes_on_the_results": {"notes": ["Through its 4 S, Cu shares edges with 2 Hf, and corners with 2 Cu (Cu–S–Cu 108°) and 7 Sn. Through its 6 S, Hf shares edges with 2 Cu, 2 Hf and 5 Sn, and corners with 3 Sn. Through its 7 S, Sn1 shares faces with 2 Sn, edges with 3 Hf and 2 Sn, and corners with 3 Cu, 2 Hf and 6 Sn. Through its 6 S, Sn2 shares edges with 2 Hf and 4 Sn, and corners with 4 Cu, 1 Hf and 6 Sn (Sn–S–Sn 125 to 156°).", "Started from a learned potential's guess instead, DFT relaxes the crystal into another form, with space group Cmc2_1 and 22.97 Å³ per atom, which is 17 meV per atom lower, and which the energy above the hull doesn't count.", "Neighbours in that form: Cu has 4 S (1 at 2.27, 2 at 2.28 and 1 at 2.36 Å) and 2 Hf at 3.10 Å [CuS₄ tetrahedron, angles 97 to 118°]. Hf has 6 S (2 at 2.51, 1 at 2.57 and 3 at 2.59 Å) and 2 Cu at 3.10 Å [HfS₆ octahedron, angles 86 to 96°]. Sn1 has 3 S (2 at 2.57 and 1 at 2.68 Å) [SnS₃ trigonal pyramid]. Sn2 has 7 S (3 at 2.59 to 2.60 and 4 at 3.30 to 3.39 Å) [SnS₃ trigonal pyramid; 1 more S at 4.01 Å]. S1 has 1 Cu at 2.27 Å and 4 Sn (2 at 2.57 and 2 at 3.30 Å). S2 has 1 Hf at 2.59 Å and 2 Sn at 2.59 Å. S3 has 1 Cu at 2.36 Å and 2 Hf at 2.51 Å. S4 has 2 Hf at 2.59 Å and 1 Sn at 2.60 Å. S5 has 2 Cu at 2.28 Å (109° apart), 1 Hf at 2.57 Å and 1 Sn at 2.68 Å. The shortest Cu–Cu distance is 3.72 Å, Hf–Hf 3.72 Å, Sn–Sn 3.72 Å and Hf–Sn 3.79 Å.", "In that form the strongest bonds, judged by their lengths, form layers, and the shortest contact between those is Sn–S at 3.30 Å.", "The other values and the later notes are of the crystal, and not of that form.", "No lower state came from starting with parallel or opposed spins."]}, "run_times": {"relaxation_and_ground_state": ["The learned potential PET-MAD, first guess at the structure, which DFT may not use (18 atoms): 13 s on 4 vCPUs (Intel Xeon).", "r²SCAN single point, 4 runs (18 atoms): from 44 s (80 k-points, light settings) to 99 s (24 k-points, spin-polarised) on 4 vCPUs (Intel Xeon), summing to 4.4 min.", "r²SCAN single point, 17 runs (light settings): from 7 s (18 atoms, 144 k-points) to 1.9 min (36 atoms, 72 k-points, spin-polarised) on 16 vCPUs, summing to 15 min.", "r²SCAN relaxation, 6 runs (18 atoms): from 28 s to 98 s (both of those: 81 k-points, spin-polarised, 6 steps) on 16 vCPUs, summing to 6.4 min.", "r²SCAN single point with band energies (18 atoms, 144 k-points, bands at 133 k-points): 56 s on 16 vCPUs (Intel Xeon).", "r²SCAN single point with density of states (18 atoms, 81 k-points, 648-point k-mesh for the density of states): 43 s on 16 vCPUs (Intel Xeon).", "r²SCAN+SOC single point with density of states (18 atoms, 81 k-points, 648-point k-mesh for the density of states): 2.3 min on 16 vCPUs (Intel Xeon).", "Together these used 7.0 vCPU-hours."]}}